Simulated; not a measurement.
{"formula": "PdSi3P2", "space_group": "P1", "property": "band gap", "method": {"name": "HSE06, without phonons or spin–orbit coupling, but for the values that name the coupling", "program": "dft", "known_error": "In our tests on nine compounds of Pd, Pt or Ir without moments, none an oxide, fluoride or chloride, HSE06 missed the measured gap by 0.3 eV on average, either way."}, "notes": ["HSE06's band edges were sought on its k-mesh, at points where the ground state's bands lie at or near their edges, and where its own levels pointed to a narrower gap. So a place that symmetry doesn't fix is usually taken from those bands, and is only rough.", "Coordinates of k are in the reciprocal axes of the conventional cell."], "values": {"band_gap_eV": 0.35, "gap_type": "indirect", "valence_top_at": "near k = (−0.58, 0.36, 0.19)", "conduction_bottom_at": "Γ", "least_direct_gap_eV": 1.04, "least_direct_gap_at": "near k = (0.29, 0.07, −0.51)", "band_gap_with_spin_orbit_eV": 0.35}, "structure": {"cell": {"a": 4.85, "b": 5.545, "c": 8.098, "alpha": 91.87, "beta": 93.23, "gamma": 108.1}, "sites": [["Pd", "1a", 0, 0, 0], ["Pd", "1a", 0.1436, 0.2787, 0.4409], ["Si", "1a", 0.2051, 0.736, 0.8371], ["Si", "1a", 0.32, 0.0296, 0.2464], ["Si", "1a", 0.4994, 0.3067, 0.6749], ["Si", "1a", 0.7111, 0.6155, 0.111], ["Si", "1a", 0.8085, 0.2443, 0.1962], ["Si", "1a", 0.8124, 0.8882, 0.5132], ["P", "1a", 0.3404, 0.4058, 0.921], ["P", "1a", 0.4399, 0.6766, 0.3257], ["P", "1a", 0.6425, 0.9798, 0.7578], ["P", "1a", 0.9401, 0.5543, 0.6038]], "relaxed_in": "r²SCAN", "starting_structure": "a calculated one from the Alexandria database"}, "ground_state": {"method": "r²SCAN", "program": "dft", "energy_above_hull_meV_per_atom": 7, "band_gap_eV": 0.11, "magnetic_order": "none"}, "notes_on_the_results": {"notes": ["Spin–orbit coupling doesn't change the gap in r²SCAN on this structure, and so is taken not to change HSE06's."]}, "run_times": {"this_property": ["HSE06 single point with band energies (12 atoms, 90 k-points, bands at 12 k-points): 66 s on 16 vCPUs (AMD EPYC).", "r²SCAN+SOC single point with band energies (12 atoms, 80 k-points, with a search for the band edges over many further k-points): 44 s on 16 vCPUs (AMD EPYC).", "Together these used 29 vCPU-minutes.", "Of these, the runs added for a study of the band edges with spin–orbit coupling (methods run: r²SCAN+SOC) used 12 vCPU-minutes.", "A calculation may also rest on runs that weren't added for it."]}}